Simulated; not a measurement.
{"formula": "Sr2CaTeO6", "space_group": "P2_1/c", "property": "Seebeck coefficient against doping and temperature", "of": {"carriers": "holes"}, "method": {"name": "Boltzmann equation at a constant relaxation time, on HSE06's bands with spin–orbit coupling, as our own script fitted them to its levels and r²SCAN's", "program": "The DFT code and BoltzTraP2 26.3.1", "known_error": "In our only tests with gaps over 1 eV in r²SCAN, on three oxides and TiCoSb, whose gaps reach 2.2 eV, it fell short of all 14 measured coefficients, typically by a third. Our checks add no k-points between the lines that a note describes, so a value can occasionally be off by several times what they show, above all where many bands cross near an edge, as in a supercell."}, "notes": ["Each mass is that of one parabolic band with as many holes and the same conductivity or Seebeck coefficient.", "The values without an axis are for grains of all orientations side by side. In so low a symmetry the axes are the conductivity's principal ones, which are found anew at each doping and temperature.", "While one sign of carrier conducts, the coefficient depends on how the relaxation time changes with energy, and not on its length. The second set of values has scattering in proportion to the density of states, which in doped crystals missed measurements by more, nearly always falling short, and sometimes had the wrong sign.", "Doping only moves the Fermi level in the static crystal's bands, which is crude at 10²¹ per cm³. Phonon drag and polarons are left out, and whether the crystal can be so doped or so heated isn't calculated.", "The remaining notes are on the crystal's structure and ground state.", "The gap in r²SCAN is typically 20 to 30% too narrow, by our tests."], "caution": "Some of these results are doubtful; see the notes after them.", "structure": {"cell": {"a": 5.795, "b": 5.858, "c": 10.037, "beta": 125.04}, "sites": [["Sr", "4e", 0.258, 0.0362, 0.7499], ["Ca", "2a", 0, 0, 0], ["Te", "2d", 0.5, 0, 0.5], ["O", "4e", 0.1958, 0.0226, 0.2723], ["O", "4e", 0.273, 0.6927, 0.0379], ["O", "4e", 0.3551, 0.2342, 0.0435]], "relaxed_in": "r²SCAN", "starting_structure": "a measured one from the Crystallography Open Database"}, "values": {"net_doping_per_cm3": [1e+18, 1e+19, 1e+20, 1e+21], "seebeck_coefficient_microvolt_per_K": {"300 K": [784, 586, 388, 198], "600 K": [859, 661, 462, 266], "900 K": [906, 707, 509, 312]}, "seebeck_coefficient_with_scattering_by_density_of_states_microvolt_per_K": {"300 K": [683, 485, 290, 118], "600 K": [816, 618, 420, 232], "900 K": [895, 697, 499, 307]}, "seebeck_coefficient_by_axis_microvolt_per_K": {"best conducting": {"300 K": [764, 566, 369, 180], "600 K": [837, 638, 440, 243], "900 K": [920, 722, 523, 326]}, "second": {"300 K": [807, 609, 411, 221], "600 K": [881, 683, 484, 288], "900 K": [886, 687, 489, 292]}, "third": {"300 K": [793, 594, 396, 200], "600 K": [863, 664, 466, 269], "900 K": [911, 713, 515, 318]}}, "conductivity_over_relaxation_time_1e18_per_ohm_m_s": {"300 K": [0.004, 0.04, 0.4, 3.5], "600 K": [0.0024, 0.024, 0.24, 2.3], "900 K": [0.0019, 0.019, 0.19, 1.9]}, "conductivity_over_relaxation_time_by_axis_1e18_per_ohm_m_s": {"best conducting": {"300 K": [0.0055, 0.054, 0.53, 4.5], "600 K": [0.0027, 0.027, 0.27, 2.5], "900 K": [0.0022, 0.022, 0.22, 2.1]}, "second": {"300 K": [0.0034, 0.034, 0.34, 3.1], "600 K": [0.0024, 0.024, 0.24, 2.4], "900 K": [0.002, 0.02, 0.2, 1.9]}, "third": {"300 K": [0.0032, 0.032, 0.32, 2.9], "600 K": [0.002, 0.02, 0.2, 1.9], "900 K": [0.0016, 0.016, 0.16, 1.6]}}, "fermi_level_below_the_valence_band_top_eV": {"300 K": [-0.17, -0.11, -0.05, 0.01], "600 K": [-0.41, -0.29, -0.17, -0.05], "900 K": [-0.67, -0.49, -0.31, -0.12]}, "conductivity_mass_in_electron_masses": {"300 K": [7.0, 7.0, 7.1, 8.0], "600 K": [12, 12, 12, 12], "900 K": [15, 15, 15, 15]}, "seebeck_mass_in_electron_masses": {"300 K": [9.5, 9.5, 9.5, 9.4], "600 K": [8.5, 8.5, 8.5, 8.3], "900 K": [8.1, 8.1, 8.1, 8.1]}, "highest_power_factor_over_relaxation_time_1e10_W_per_m_K2_s": {"300 K": 14, "600 K": 16, "900 K": 18}, "doping_at_that_power_factor_per_cm3": {"300 K": 1e+21, "600 K": 1e+21, "900 K": 1e+21}, "seebeck_coefficient_at_that_power_factor_microvolt_per_K": {"300 K": 198, "600 K": 266, "900 K": 312}, "gap_of_these_bands_eV": 5.39}, "ground_state": {"method": "r²SCAN", "program": "dft", "energy_above_hull_meV_per_atom": 0, "magnetic_order": "none"}, "notes_on_the_results": {"notes": ["The holes are so heavy that they may hop rather than move in bands, which the calculation assumes.", "The bands are r²SCAN's, corrected by a fit to HSE06's own levels at 38 k-points. Near the edges the fit misses a point that is left out of it by about 3 meV, on average.", "The bands have a gap of 5.39 eV, against a gap of 4.33 eV in r²SCAN with spin–orbit coupling.", "Within 0.3 eV of their top, the valence bands have maxima at the zone-boundary point k = (0.5, 0, 0) (one valley), at the zone-boundary point k = (0.5, 0.5, −0.5) (one valley, shared by 2 bands, 0.02 eV lower), at the zone-boundary point k = (0, 0.5, 0.5) (one valley, shared by 2 bands, 0.04 eV lower), at the zone-boundary point k = (0.5, 0, 0) (one valley, 0.08 eV lower) and further off at other points. Here k is in the reciprocal axes of the conventional cell. Valleys with a barrier of under 15 meV between them count as one. Where two bands cross, the interpolation can make the crossing look like a valley.", "The sums count the calculated bands' states within 1.2 eV of the band edges, with BoltzTraP2's limit on the Fermi function's argument (fd._FD_XMAX) set to 60. For the second set, our script finds the mean squared velocity at each energy in bins of 0.005 meV, on up to eight randomly shifted k-meshes.", "BoltzTraP2 interpolated the bands from 674 k-points that symmetry leaves distinct, and misses further points near the edges by about 1 meV. The crystal's lattice planes lie up to 8.2 Å apart, so each k-point near a band edge was put on a line of 12 across the zone, at right angles to those planes. As a check, the sums were repeated with lines of half as many, and with a Fourier series that is smoother from one line to the next, each time with other random shifts. That changes the given tables of Seebeck coefficients and conductivities by 3% or less, with a coefficient's size taken as at least 86 μV/K and at most 500.", "The highest power factor is sought among the dopings of 10¹⁷ to 10²¹ per cm³ that give the coefficient the carriers' own sign, and leave the Fermi level within 0.5 eV of the gap. At 300, 600 and 900 K it is still rising at one of those limits."]}, "run_times": {"this_property": ["r²SCAN+SOC single point with band energies, 11 runs (20 atoms, 36 k-points): from 18 s (bands at 8 k-points) to 4.4 min (bands at 91 k-points) on 16 vCPUs, summing to 15 min.", "Gaussian-process model of a hybrid's correction to the bands, 3 runs: 2 to 3 s each on 4 vCPUs (AMD EPYC), summing to 7 s.", "HSE06+SOC single point with band energies, 3 runs (20 atoms, 18 k-points, light settings): from 89 s to 2.0 min (both of those: bands at 9 k-points) on 32 vCPUs (AMD EPYC), summing to 5.4 min.", "BoltzTraP2, band interpolation and Boltzmann transport, 3 runs (20 atoms, 18 bands): from 51 s to 54 s (both of those: 674 irreducible k-points) on 4 vCPUs (Intel Xeon), summing to 2.6 min.", "BoltzTraP2, band interpolation and search for valleys (20 atoms, 18 bands, 224 irreducible k-points): 5 s on 4 vCPUs (Intel Xeon).", "Together these used 7.1 vCPU-hours."]}}